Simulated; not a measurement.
{"case": "N in place of Si at the interface of Sc₃Si₅(11-20) on Si(001)", "method": "The results below are calculated by density functional theory, and not measured. Each follows the name of its functional. The learned potential PET-MAD relaxed 272 starting structures. From its lowest, undistorted sites, forms found in other regions and displacements of the best, r²SCAN in our DFT code (PAW, 500 eV, Gaussian smearing of 0.1 eV) relaxed 40 to 0.02 eV/Å on a shifted 3×2 k-mesh, and gave the listed sites' values on 6×4. The slab has a dipole correction. Its two ends are held, at the distance that PET-MAD's relaxation or else the clean cell gave, unless r²SCAN's stress across it was over 0.3 GPa and so reset that. HSE06, also in our DFT code, ran on the whole cell at r²SCAN's structures. Its value is its difference from r²SCAN on 2×1, added to r²SCAN's. Taking that on 2×1 with another shift instead moves the energies and shifts that are given by up to 0.11 eV. For 3 of HSE06's sites our DFT code warned that a state with a gap or unpaired electrons might lie lower, which wasn't pursued. Band edges are the bulk crystal's in the same functional, placed in the cell by the potential at its atoms. A site has spin only where a moment is given. Nothing has spin–orbit coupling.", "check_against_measurements": "This method failed its check against measurements: r²SCAN missed 14 segregation and partition energies at silicides and germanides by 0.46 eV (root mean square), against 0.28 eV for guessing zero, though nearly all of those rest on one study each and about half weren't at equilibrium. Its shifts at the lowest site missed 22 measured changes in the effective barrier, mostly at unknown densities of dopant, by 0.26 eV, against 0.29 eV for guessing no change, and had the right sign for only 11 of the 15 that were 0.1 eV or more. No measurement tested the segregation energy from the semiconductor's interior, which site is lowest, the barriers themselves, or any value in HSE06 or at the lower density.", "numerical_checks": "In 24 cases at contacts, r²SCAN single points in VASP came within 0.08 eV of our DFT code's for one segregation energy each and any shift, and a finer k-mesh moved those by up to 0.04 eV. A longer search found no lower site for that energy but for a form of Se in Si that only a dense sheet can take. A slab thinner by a fifth moved four dopants' energies at one contact by up to 0.07 eV from the semiconductor's interior and 0.13 eV from the metal's.", "limits": "This is one ordered interface at 0 K, with one dopant atom in each cell. It has no steps, dislocations, vacancies, clusters or second phases, which can dominate a real sample, and nothing tests whether so much of the dopant would dissolve.", "interface": "Calculated figures here are r²SCAN's, unless another method is named. Sc₃Si₅ (AlB₂ type with ordered vacancies, space group P-62m, with a = 6.30 and c = 3.89 Å before straining) is laid with its (11-20) face on Si(001), and its [0 0 0 1] direction along the semiconductor's [1 −1 0]. The semiconductor has r²SCAN's own lattice, and the contact is strained to fit it, by −0.9% along that direction and +5.8% across it. That leaves it under a mean tension of 2.7 GPa, which a relaxed film lacks. That stress lowers a dopant's energy inside the contact by about 0.08 eV for each 5 Å³ that it adds, and does the opposite for one that shrinks the crystal. This orientation was picked because it fits a small cell, and needn't be the one in which a real film grows. The Si ends in a plane of 6 Si, with 1 bond between those atoms. The next plane has 4 Si, and the one over it 6 Sc. The bonds from the semiconductor to the contact, up to 1.2 times the sum of the covalent radii, are 12 Si–Sc of 2.97 to 3.13 Å and 8 Si–Si of 2.37 to 2.38 Å. The slab has 29 Å of the semiconductor under 17 Å of the contact. The contact's far face is held on the strained crystal's sites, and is bare. Hydrogen closes every bond of the semiconductor's far face. The learned potential PET-MAD searched over where each crystal ends and how the two lie, with single atoms of Sc and Si added or removed, and r²SCAN relaxed 10 of its lowest structures. The lowest of those was taken. Short anneals with that potential then found no lower arrangement of the same atoms. The search may have missed a lower structure, and kept only abrupt ones, so any mixing or further reaction of the two crystals is left out. The structure wasn't compared with a measured one.", "definitions": "The segregation energy is that of the cell with N on the lowest site found at the interface, less that with it on the lowest found in one side's interior, both in place of Si. It is negative where the dopant prefers the interface, which reaches from about 3.6 Å under the boundary to 4.2 Å over it. The boundary is the height at which Si, below, meets Sc₃Si₅. The energies in sites count from that lowest site at the interface. Every cell is neutral and has one dopant, so in an interior too the dopants form a sheet. Its carriers can pass to the other side, 1 to 2 nm away, so that reference isn't a bulk crystal's at a set Fermi level. The shift is the doped cell's barrier for electrons less the clean cell's, from the electrostatic potential at the deep atoms of each side, so that it includes any band bending in the first 1 to 2 nm. The barrier for holes changes by as much the other way. A barrier lies between the Fermi level and a band edge of bulk Si, and is negative where the Fermi level is in that band. N was also tried in place of Sc or as an interstitial, with DFT only where the potential put that near the lowest. Sites that replace different atoms are compared at the chemical potentials that the crystals Si and Sc₃Si₅ set.", "warnings": ["HSE06 had a coarse k-mesh here, on which other contacts' shifts were up to about 0.1 eV off.", "There is no value at a lower density, so how far the results are from a lone dopant's is untested.", "Some of these results are doubtful; see the notes after them."], "dopant_density_in_1e14_per_cm2": 1.12, "segregation_energy_eV": {"from the interior of Si": {"r2SCAN": -1.82, "HSE06": null}, "from the interior of Sc₃Si₅": {"r2SCAN": -0.2, "HSE06": -0.16}}, "electron_barrier_shift_eV": {"r2SCAN": 0.06, "HSE06": 0.05}, "lowest_site_at_the_interface": {"relaxed_in": "r2SCAN", "place": "the interface", "sort": "in place of Si", "height_over_the_boundary_A": 1.7, "neighbours": "1 Si at 1.72 Å and 2 Sc at 2.00 Å", "replaces_atom": 153, "moved_off_that_site_A": 1.3, "largest_move_of_another_atom_A": 0.7}, "partition_energy_eV": {"inside Sc₃Si₅ less inside Si": {"r2SCAN": -1.62, "HSE06": null}}, "barriers_eV": {"r2SCAN": {"clean": {"for electrons": 0.06, "for holes": 0.71}, "doped": {"for electrons": 0.12, "for holes": 0.65}}, "HSE06": {"clean": {"for electrons": 0.14, "for holes": 1.01}, "doped": {"for electrons": 0.19, "for holes": 0.96}}}, "over_all_sorts_of_site_in_r2SCAN": {"lowest_sort": {"at the interface": "as an interstitial", "inside Si": "as an interstitial", "inside Sc₃Si₅": "as an interstitial"}, "segregation_energy_eV": {"from the interior of Si": -2.55, "from the interior of Sc₃Si₅": -0.41}, "electron_barrier_shift_eV": -0.04}, "sites": [{"relaxed_in": "r2SCAN", "place": "the interior of Si", "sort": "in place of Si", "height_over_the_boundary_A": -15.6, "neighbours": "4 Si at 1.98 to 2.08 Å", "replaces_atom": 63, "counts_as_the_interface": false, "energy_eV": {"r2SCAN": 1.97}, "raises_the_upper_ends_levels_against_the_lowers_by_eV": {"r2SCAN": -0.18}}, {"relaxed_in": "r2SCAN", "place": "the interior of Si", "sort": "in place of Si", "height_over_the_boundary_A": -15.3, "neighbours": "3 Si at 1.83 to 1.85 Å", "replaces_atom": 63, "moved_off_that_site_A": 0.6, "moment_muB": {"r2SCAN": 0.9}, "counts_as_the_interface": false, "energy_eV": {"r2SCAN": 1.82, "HSE06": null}, "raises_the_upper_ends_levels_against_the_lowers_by_eV": {"r2SCAN": -0.23}}, {"relaxed_in": "r2SCAN", "place": "the interior of Si", "sort": "as an interstitial", "height_over_the_boundary_A": -14.6, "neighbours": "3 Si at 1.73 to 1.79 Å", "largest_move_of_another_atom_A": 0.7, "moment_muB": {"r2SCAN": 0.9}, "counts_as_the_interface": false, "energy_eV": {"r2SCAN": 1.67}, "raises_the_upper_ends_levels_against_the_lowers_by_eV": {"r2SCAN": -0.13}}, {"relaxed_in": "r2SCAN", "place": "the seventh atomic layer of Si", "sort": "in place of Si", "height_over_the_boundary_A": -8.8, "neighbours": "4 Si at 1.98 to 2.05 Å", "replaces_atom": 68, "counts_as_the_interface": false, "energy_eV": {"r2SCAN": 1.9}, "raises_the_upper_ends_levels_against_the_lowers_by_eV": {"r2SCAN": -0.11}}, {"relaxed_in": "r2SCAN", "place": "the third atomic layer of Si", "sort": "in place of Si", "height_over_the_boundary_A": -3.8, "neighbours": "3 Si at 1.80 to 1.83 Å", "replaces_atom": 134, "moved_off_that_site_A": 0.5, "largest_move_of_another_atom_A": 0.9, "counts_as_the_interface": true, "energy_eV": {"r2SCAN": 0.94, "HSE06": 1.01}, "electron_barrier_shift_eV": {"r2SCAN": 0.04, "HSE06": 0.0}}, {"relaxed_in": "r2SCAN", "place": "the second atomic layer of Si", "sort": "in place of Si", "height_over_the_boundary_A": -2.4, "neighbours": "4 Si at 1.92 to 1.99 Å", "replaces_atom": 146, "counts_as_the_interface": true, "energy_eV": {"r2SCAN": 0.89}, "electron_barrier_shift_eV": {"r2SCAN": 0.11}}, {"relaxed_in": "r2SCAN", "place": "the first atomic layer of Si", "sort": "in place of Si", "height_over_the_boundary_A": -1.3, "neighbours": "3 Si at 1.78 to 1.81 Å", "replaces_atom": 133, "moved_off_that_site_A": 0.8, "largest_move_of_another_atom_A": 0.8, "counts_as_the_interface": true, "energy_eV": {"r2SCAN": 0.68}, "electron_barrier_shift_eV": {"r2SCAN": 0.23}}, {"relaxed_in": "r2SCAN", "place": "the interface", "sort": "as an interstitial", "height_over_the_boundary_A": 1.0, "neighbours": "2 Si at 1.75 to 1.82 Å and 2 Sc at 2.15 Å", "counts_as_the_interface": true, "energy_eV": {"r2SCAN": -0.88, "HSE06": -0.84}, "electron_barrier_shift_eV": {"r2SCAN": -0.04, "HSE06": -0.05}}, {"relaxed_in": "r2SCAN", "place": "the interface", "sort": "in place of Si", "height_over_the_boundary_A": 1.7, "neighbours": "1 Si at 1.72 Å and 2 Sc at 2.00 Å", "replaces_atom": 153, "moved_off_that_site_A": 1.3, "largest_move_of_another_atom_A": 0.7, "counts_as_the_interface": true, "energy_eV": {"r2SCAN": 0.0, "HSE06": 0.0}, "electron_barrier_shift_eV": {"r2SCAN": 0.06, "HSE06": 0.05}}, {"relaxed_in": "r2SCAN", "place": "the interface", "sort": "in place of Si", "height_over_the_boundary_A": 1.7, "neighbours": "1 Si at 1.72 Å and 2 Sc at 1.99 to 2.00 Å", "replaces_atom": 169, "moved_off_that_site_A": 1.4, "counts_as_the_interface": true, "energy_eV": {"r2SCAN": 0.04}, "electron_barrier_shift_eV": {"r2SCAN": 0.05}}, {"relaxed_in": "r2SCAN", "place": "the interface", "sort": "in place of Si", "height_over_the_boundary_A": 1.9, "neighbours": "2 Si at 1.74 to 1.83 Å and 2 Sc at 2.15 Å", "replaces_atom": 153, "moved_off_that_site_A": 1.4, "counts_as_the_interface": true, "energy_eV": {"r2SCAN": 0.05}, "electron_barrier_shift_eV": {"r2SCAN": -0.03}}, {"relaxed_in": "r2SCAN", "place": "the interface", "sort": "in place of Si", "height_over_the_boundary_A": 1.9, "neighbours": "2 Si at 1.73 to 1.82 Å and 2 Sc at 2.15 Å", "replaces_atom": 169, "moved_off_that_site_A": 1.3, "counts_as_the_interface": true, "energy_eV": {"r2SCAN": 0.01, "HSE06": 0.01}, "electron_barrier_shift_eV": {"r2SCAN": 0.0, "HSE06": -0.05}}, {"relaxed_in": "r2SCAN", "place": "the interior of Sc₃Si₅", "sort": "as an interstitial", "height_over_the_boundary_A": 8.5, "neighbours": "2 Si at 1.80 to 1.81 Å and 3 Sc at 2.27 to 2.36 Å", "counts_as_the_interface": false, "energy_eV": {"r2SCAN": -0.47}}, {"relaxed_in": "r2SCAN", "place": "the interior of Sc₃Si₅", "sort": "in place of Si", "height_over_the_boundary_A": 8.9, "neighbours": "1 Si at 1.73 Å and 3 Sc at 2.06 to 2.17 Å", "replaces_atom": 212, "moved_off_that_site_A": 1.5, "largest_move_of_another_atom_A": 2.0, "counts_as_the_interface": false, "energy_eV": {"r2SCAN": 0.2, "HSE06": 0.16}}], "change_in_an_electrons_potential_energy": {"about": "In r²SCAN, with the dopant on that lowest site: the median over the other atoms in slices of 4 Å, against the deep atoms of Si.", "height_over_the_boundary_A": [-29, -27, -22, -18, -14, -10, -6, -2, 2, 6, 10, 14, 17], "eV": [0.0, 0.0, 0.0, 0.0, 0.0, 0.0, 0.0, 0.01, -0.03, -0.07, -0.05, -0.06, -0.06]}, "why_null": ["For HSE06's segregation energy from Si, HSE06's partition energy and an energy in sites: the metal took on a moment far from the dopant, which the clean cell wasn't allowed."], "structures": {"about": "Cartesian positions in Å, both relaxed in r²SCAN. The doped one has the lowest site at the interface, and began as the clean one with that atom replaced. Atoms count from 1.", "cell": [[7.6993, 0.0, 0.0], [0.0, 11.5489, 0.0], [0.0, 0.0, 61.4403]], "boundary_z": 37.01, "held_atoms": [1, 2, 9, 10, 17, 18, 25, 26, 33, 34, 41, 42, 49, 50, 51, 52, 53, 54, 55, 56, 57, 58, 59, 60, 203, 204, 205, 206, 207, 208, 231, 232, 233, 234, 235, 236], "clean": ["Si 1.612 9.623 7.817", "Si 1.960 11.547 9.103", "Si 3.880 7.698 10.462", "Si 3.843 9.622 11.823", "Si 5.769 5.773 13.184", "Si 5.771 7.698 14.546", "Si 7.696 3.849 15.907", "Si 7.696 5.773 17.268", "Si 1.611 1.923 7.817", "Si 1.960 3.848 9.103", "Si 3.880 11.547 10.463", "Si 3.843 1.923 11.823", "Si 5.768 9.623 13.184", "Si 5.771 11.548 14.545", "Si 7.696 7.698 15.907", "Si 7.696 9.623 17.268", "Si 1.612 5.772 7.815", "Si 1.960 7.697 9.101", "Si 3.880 3.848 10.462", "Si 3.844 5.773 11.822", "Si 5.768 1.924 13.184", "Si 5.771 3.849 14.545", "Si 7.696 11.548 15.907", "Si 7.696 1.924 17.268", "Si 5.461 9.623 7.817", "Si 5.809 11.547 9.104", "Si 0.031 7.698 10.462", "Si 7.694 9.623 11.823", "Si 1.919 5.773 13.184", "Si 1.922 7.698 14.546", "Si 3.846 3.849 15.907", "Si 3.847 5.773 17.270", "Si 5.461 1.923 7.818", "Si 5.810 3.848 9.103", "Si 0.031 11.548 10.463", "Si 7.693 1.924 11.823", "Si 1.919 9.623 13.184", "Si 1.922 11.548 14.546", "Si 3.846 7.698 15.908", "Si 3.847 9.623 17.269", "Si 5.461 5.773 7.819", "Si 5.810 7.699 9.102", "Si 0.031 3.848 10.463", "Si 7.693 5.774 11.823", "Si 1.919 1.924 13.184", "Si 1.922 3.849 14.545", "Si 3.846 11.548 15.908", "Si 3.847 1.924 17.270", "H 0.139 9.620 7.616", "H 2.179 9.625 6.444", "H 0.138 1.923 7.613", "H 2.178 1.923 6.444", "H 0.140 5.771 7.607", "H 2.183 5.771 6.444", "H 6.030 9.625 6.444", "H 3.989 9.624 7.611", "H 3.988 1.925 7.616", "H 6.027 1.922 6.444", "H 6.025 5.771 6.445", "H 3.988 5.775 7.619", "Si 1.921 1.924 18.631", "Si 1.921 3.849 19.993", "Si 3.847 11.548 21.353", "Si 3.847 1.924 22.714", "Si 5.771 9.623 24.077", "Si 5.768 11.547 25.440", "Si 7.697 7.697 26.792", "Si 7.697 9.624 28.146", "Si 1.915 5.775 29.522", "Si 1.898 7.696 30.891", "Si 3.847 3.857 32.232", "Si 1.921 5.773 18.631", "Si 1.922 7.698 19.992", "Si 3.847 3.849 21.352", "Si 3.847 5.773 22.714", "Si 5.769 1.923 24.079", "Si 5.769 3.849 25.440", "Si 7.697 0.002 26.793", "Si 7.697 1.924 28.158", "Si 1.897 9.624 29.532", "Si 1.901 0.002 30.892", "Si 3.847 7.711 32.206", "Si 1.921 9.623 18.631", "Si 1.921 11.548 19.992", "Si 3.847 7.698 21.353", "Si 3.847 9.624 22.714", "Si 5.769 5.774 24.079", "Si 5.767 7.700 25.440", "Si 7.697 3.848 26.797", "Si 7.697 5.775 28.154", "Si 1.920 1.922 29.522", "Si 1.921 3.849 30.879", "Si 3.847 11.531 32.213", "Si 5.772 1.924 18.631", "Si 5.773 3.849 19.993", "Si 7.697 11.548 21.355", "Si 7.697 1.923 22.720", "Si 1.924 9.623 24.077", "Si 1.926 11.547 25.440", "Si 3.847 7.705 26.812", "Si 3.847 9.624 28.191", "Si 5.779 5.775 29.522", "Si 5.795 7.696 30.891", "Si 7.696 3.840 32.241", "Si 5.772 5.773 18.631", "Si 5.772 7.698 19.992", "Si 7.697 3.849 21.358", "Si 7.697 5.775 22.720", "Si 1.926 1.923 24.079", "Si 1.925 3.849 25.440", "Si 3.847 11.541 26.810", "Si 3.847 1.920 28.165", "Si 5.797 9.624 29.532", "Si 5.793 0.002 30.892", "Si 7.696 7.661 32.301", "Si 5.772 9.623 18.631", "Si 5.772 11.548 19.992", "Si 7.697 7.698 21.355", "Si 7.697 9.623 22.717", "Si 1.925 5.774 24.079", "Si 1.927 7.700 25.440", "Si 3.847 3.849 26.807", "Si 3.847 5.777 28.168", "Si 5.774 1.922 29.522", "Si 5.773 3.849 30.879", "Si 7.696 0.042 32.299", "Si 3.846 5.809 33.565", "Si 5.703 2.028 34.978", "Si 5.066 3.852 36.390", "Si 7.696 0.201 37.576", "Si 3.847 9.616 33.587", "Si 5.723 5.667 34.976", "Si 5.811 7.656 36.257", "Si 3.846 1.902 33.548", "Si 5.766 9.623 34.952", "Si 5.719 0.039 36.260", "Si 7.696 7.516 37.722", "Si 7.696 5.704 33.667", "Si 1.990 2.028 34.978", "Si 2.627 3.852 36.390", "Si 3.846 0.170 37.734", "Si 7.696 9.631 33.609", "Si 1.970 5.667 34.976", "Si 1.881 7.657 36.257", "Si 7.696 1.983 33.689", "Si 1.927 9.623 34.952", "Si 1.974 0.039 36.260", "Si 3.846 7.515 37.580", "Sc 5.730 5.645 38.665", "Sc 5.792 2.062 38.659", "Sc 5.774 9.625 38.505", "Si 7.696 8.463 40.031", "Si 7.696 11.102 39.849", "Si 7.696 3.878 39.493", "Si 7.696 1.880 40.725", "Si 7.696 5.928 40.666", "Sc 5.781 0.092 41.779", "Sc 5.760 7.609 41.782", "Sc 5.772 3.851 41.670", "Si 7.696 2.369 43.061", "Si 7.696 5.395 43.002", "Si 7.696 9.623 42.428", "Si 7.696 7.673 43.831", "Si 7.696 0.046 43.830", "Sc 1.963 5.645 38.665", "Sc 1.901 2.062 38.659", "Sc 1.918 9.625 38.506", "Si 3.846 8.142 39.850", "Si 3.846 10.765 40.042", "Si 3.846 3.824 39.543", "Si 3.846 1.756 40.666", "Si 3.846 5.828 40.740", "Sc 1.912 0.092 41.779", "Sc 1.932 7.609 41.782", "Sc 1.921 3.851 41.670", "Si 3.846 2.286 42.998", "Si 3.846 5.348 43.068", "Si 3.846 9.626 42.438", "Si 3.846 7.661 43.840", "Si 3.846 0.022 43.839", "Sc 5.782 5.914 44.964", "Sc 5.764 1.788 44.961", "Sc 5.775 9.625 44.739", "Si 7.696 8.082 46.165", "Si 7.696 11.174 46.166", "Si 7.696 3.846 45.509", "Si 7.696 1.919 46.977", "Si 7.696 5.784 46.978", "Sc 5.770 0.152 48.126", "Sc 5.772 7.549 48.126", "Sc 5.769 3.851 47.872", "Si 7.696 2.297 49.312", "Si 7.696 5.402 49.315", "Si 7.696 9.626 48.685", "Si 7.696 7.701 50.164", "Si 7.696 -0.001 50.164", "Sc 5.771 5.949 51.251", "Sc 5.772 1.751 51.251", "Sc 5.772 9.624 51.050", "Si 7.696 8.220 52.550", "Si 7.696 11.029 52.549", "Si 7.696 3.850 51.865", "Si 7.696 1.890 53.252", "Si 7.696 5.809 53.252", "Sc 5.771 0.134 54.376", "Sc 5.771 7.565 54.376", "Sc 5.771 3.849 54.126", "Si 7.696 9.624 54.940", "Sc 1.911 5.914 44.963", "Sc 1.928 1.788 44.961", "Sc 1.917 9.625 44.739", "Si 3.846 8.094 46.174", "Si 3.846 11.153 46.172", "Si 3.846 3.856 45.514", "Si 3.846 1.911 46.975", "Si 3.846 5.789 46.975", "Sc 1.922 0.152 48.126", "Sc 1.920 7.549 48.126", "Sc 1.924 3.851 47.872", "Si 3.846 2.293 49.312", "Si 3.847 5.407 49.311", "Si 3.846 9.624 48.685", "Si 3.846 7.702 50.164", "Si 3.846 -0.002 50.165", "Sc 1.922 5.949 51.251", "Sc 1.921 1.751 51.251", "Sc 1.921 9.624 51.050", "Si 3.847 8.220 52.549", "Si 3.847 11.027 52.550", "Si 3.847 3.849 51.864", "Si 3.846 1.890 53.252", "Si 3.846 5.809 53.252", "Sc 1.922 0.134 54.376", "Sc 1.922 7.565 54.376", "Sc 1.922 3.849 54.126", "Si 3.846 9.624 54.940"], "doped": ["Si 1.612 9.623 7.817", "Si 1.960 11.547 9.103", "Si 3.880 7.699 10.460", "Si 3.843 9.624 11.819", "Si 5.768 5.776 13.178", "Si 5.771 7.701 14.538", "Si 7.696 3.853 15.897", "Si 7.696 5.778 17.258", "Si 1.611 1.923 7.817", "Si 1.960 3.848 9.103", "Si 3.880 11.549 10.461", "Si 3.843 1.925 11.819", "Si 5.768 9.625 13.178", "Si 5.771 11.551 14.538", "Si 7.696 7.702 15.898", "Si 7.696 9.627 17.258", "Si 1.612 5.772 7.815", "Si 1.960 7.697 9.101", "Si 3.880 3.849 10.461", "Si 3.844 5.775 11.819", "Si 5.768 1.926 13.179", "Si 5.771 3.852 14.538", "Si 7.696 11.552 15.898", "Si 7.696 1.928 17.258", "Si 5.461 9.623 7.817", "Si 5.809 11.547 9.104", "Si 0.031 7.700 10.460", "Si 7.693 9.624 11.819", "Si 1.919 5.776 13.178", "Si 1.922 7.701 14.539", "Si 3.846 3.853 15.898", "Si 3.846 5.777 17.259", "Si 5.461 1.923 7.818", "Si 5.810 3.848 9.103", "Si 0.031 11.549 10.461", "Si 7.693 1.925 11.820", "Si 1.919 9.625 13.179", "Si 1.922 11.551 14.539", "Si 3.846 7.702 15.899", "Si 3.846 9.627 17.259", "Si 5.461 5.773 7.819", "Si 5.810 7.699 9.102", "Si 0.031 3.850 10.461", "Si 7.693 5.775 11.819", "Si 1.919 1.926 13.179", "Si 1.922 3.852 14.538", "Si 3.846 11.552 15.899", "Si 3.846 1.929 17.259", "H 0.139 9.620 7.616", "H 2.179 9.625 6.444", "H 0.138 1.923 7.613", "H 2.178 1.923 6.444", "H 0.140 5.771 7.607", "H 2.183 5.771 6.444", "H 6.030 9.625 6.444", "H 3.989 9.624 7.611", "H 3.988 1.925 7.616", "H 6.027 1.922 6.444", "H 6.025 5.771 6.445", "H 3.988 5.775 7.619", "Si 1.921 1.930 18.618", "Si 1.920 3.855 19.979", "Si 3.846 11.556 21.336", "Si 3.846 1.932 22.696", "Si 5.769 9.632 24.055", "Si 5.765 11.554 25.417", "Si 7.696 7.710 26.768", "Si 7.696 9.636 28.122", "Si 1.916 5.793 29.493", "Si 1.898 7.713 30.866", "Si 3.846 3.851 32.165", "Si 1.921 5.778 18.618", "Si 1.921 7.703 19.978", "Si 3.846 3.856 21.337", "Si 3.846 5.780 22.698", "Si 5.768 1.932 24.060", "Si 5.768 3.857 25.422", "Si 7.696 0.008 26.764", "Si 7.696 1.925 28.129", "Si 1.896 9.638 29.508", "Si 1.898 0.010 30.878", "Si 3.846 7.738 32.181", "Si 1.921 9.628 18.619", "Si 1.921 11.554 19.978", "Si 3.846 7.704 21.337", "Si 3.846 9.630 22.694", "Si 5.768 5.782 24.062", "Si 5.766 7.711 25.418", "Si 7.696 3.858 26.778", "Si 7.696 5.790 28.129", "Si 1.912 1.925 29.497", "Si 1.913 3.861 30.835", "Si 3.846 11.539 32.198", "Si 5.772 1.930 18.618", "Si 5.772 3.855 19.979", "Si 7.696 11.556 21.339", "Si 7.696 1.930 22.703", "Si 1.924 9.632 24.055", "Si 1.927 11.554 25.417", "Si 3.846 7.718 26.788", "Si 3.846 9.636 28.168", "Si 5.776 5.793 29.493", "Si 5.794 7.713 30.866", "Si 7.696 3.870 32.204", "Si 5.772 5.778 18.618", "Si 5.772 7.703 19.978", "Si 7.696 3.856 21.343", "Si 7.696 5.782 22.704", "Si 1.925 1.932 24.060", "Si 1.924 3.857 25.422", "Si 3.846 11.551 26.788", "Si 3.846 1.927 28.147", "Si 5.797 9.638 29.508", "Si 5.794 0.010 30.878", "Si 7.696 7.675 32.274", "Si 5.772 9.628 18.619", "Si 5.772 11.554 19.978", "Si 7.696 7.704 21.340", "Si 7.696 9.631 22.698", "Si 1.925 5.782 24.062", "Si 1.926 7.711 25.418", "Si 3.846 3.857 26.789", "Si 3.846 5.791 28.140", "Si 5.780 1.925 29.497", "Si 5.779 3.861 30.835", "Si 7.696 0.045 32.290", "Si 3.846 5.799 33.477", "Si 5.709 2.069 34.931", "Si 5.064 3.879 36.353", "Si 7.696 0.295 37.652", "Si 3.846 9.633 33.589", "Si 5.689 5.683 34.916", "Si 5.707 7.641 36.241", "Si 3.846 1.923 33.514", "Si 5.771 9.643 34.961", "Si 5.789 0.096 36.214", "Si 7.696 7.229 37.460", "Si 7.696 5.728 33.648", "Si 1.983 2.069 34.931", "Si 2.629 3.879 36.354", "Si 3.845 0.141 37.584", "Si 7.696 9.624 33.606", "Si 2.003 5.683 34.916", "Si 1.985 7.641 36.241", "Si 7.696 2.014 33.641", "Si 1.921 9.643 34.961", "Si 1.903 0.096 36.213", "Si 3.846 7.426 37.719", "Sc 5.778 5.527 38.689", "Sc 5.687 2.067 38.637", "Sc 5.922 9.533 38.566", "Si 7.696 7.696 39.759", "N 7.696 10.443 38.648", "Si 7.696 3.733 39.477", "Si 7.696 1.685 40.636", "Si 7.696 5.636 40.808", "Sc 5.746 0.128 41.834", "Sc 5.769 7.519 41.774", "Sc 5.753 3.785 41.693", "Si 7.696 2.246 42.997", "Si 7.696 5.239 43.139", "Si 7.696 9.633 42.397", "Si 7.696 7.646 43.783", "Si 7.696 -0.005 43.846", "Sc 1.915 5.527 38.689", "Sc 2.005 2.067 38.637", "Sc 1.772 9.533 38.566", "Si 3.846 8.371 39.976", "Si 3.847 10.965 39.848", "Si 3.846 3.817 39.576", "Si 3.847 1.801 40.741", "Si 3.846 5.874 40.687", "Sc 1.947 0.129 41.834", "Sc 1.924 7.518 41.774", "Sc 1.940 3.786 41.694", "Si 3.846 2.277 43.063", "Si 3.846 5.393 43.017", "Si 3.847 9.593 42.416", "Si 3.846 7.667 43.835", "Si 3.847 -0.003 43.855", "Sc 5.765 5.912 44.972", "Sc 5.782 1.759 44.977", "Sc 5.784 9.603 44.736", "Si 7.696 8.047 46.142", "Si 7.696 11.166 46.186", "Si 7.696 3.840 45.516", "Si 7.696 1.911 46.992", "Si 7.696 5.772 46.980", "Sc 5.769 0.149 48.132", "Sc 5.775 7.544 48.120", "Sc 5.767 3.844 47.875", "Si 7.696 2.301 49.323", "Si 7.696 5.396 49.313", "Si 7.696 9.620 48.677", "Si 7.696 7.697 50.166", "Si 7.696 -0.006 50.166", "Sc 5.773 5.943 51.252", "Sc 5.772 1.746 51.256", "Sc 5.771 9.619 51.047", "Si 7.696 8.225 52.553", "Si 7.696 11.029 52.548", "Si 7.696 3.848 51.864", "Si 7.696 1.890 53.252", "Si 7.696 5.809 53.252", "Sc 5.771 0.134 54.376", "Sc 5.771 7.565 54.376", "Sc 5.771 3.849 54.126", "Si 7.696 9.624 54.940", "Sc 1.928 5.912 44.972", "Sc 1.911 1.759 44.977", "Sc 1.908 9.603 44.736", "Si 3.846 8.086 46.170", "Si 3.846 11.142 46.185", "Si 3.846 3.830 45.526", "Si 3.846 1.900 46.989", "Si 3.846 5.782 46.985", "Sc 1.924 0.149 48.132", "Sc 1.918 7.544 48.120", "Sc 1.926 3.844 47.875", "Si 3.846 2.292 49.317", "Si 3.846 5.394 49.320", "Si 3.847 9.618 48.684", "Si 3.847 7.694 50.162", "Si 3.847 -0.007 50.168", "Sc 1.920 5.943 51.252", "Sc 1.921 1.746 51.256", "Sc 1.923 9.619 51.048", "Si 3.847 8.215 52.546", "Si 3.847 11.022 52.552", "Si 3.846 3.849 51.859", "Si 3.847 1.890 53.252", "Si 3.847 5.809 53.252", "Sc 1.922 0.134 54.376", "Sc 1.922 7.565 54.376", "Sc 1.922 3.849 54.126", "Si 3.847 9.624 54.940"]}, "notes_on_the_results": {"warnings": ["At the interface r²SCAN puts N 0.88 eV lower as an interstitial, so the main values aren't those of its lowest site.", "On some of the other sites r²SCAN's Fermi level reaches a band edge, which limits their shifts.", "Inside Si, r²SCAN puts N 0.14 eV lower as an interstitial, so the main value from there isn't counted from its lowest site.", "Inside Sc₃Si₅, r²SCAN puts N 0.67 eV lower as an interstitial, so the main value from there isn't counted from its lowest site.", "1 of the relaxed structures had rearranged the cell in a way that also lowers the clean one, and was set aside. So the clean structure isn't the lowest of its composition."]}, "run_times": ["r²SCAN relaxation in our DFT code, 57 runs (236 to 237 atoms): 268 to 986 s each on 16 vCPUs (AMD EPYC).", "search of the dopant's sites with the learned potential PET-MAD (236 atoms): 1,079 s on 16 vCPUs (AMD EPYC).", "r²SCAN single point in our DFT code, 19 runs (2 to 237 atoms): 3 to 722 s each on 16 vCPUs (AMD EPYC).", "r²SCAN single point in our DFT code, 15 runs (236 to 237 atoms): 227 to 405 s each on 32 vCPUs (AMD EPYC).", "r²SCAN relaxation in our DFT code, 2 runs (236 to 237 atoms): 443 to 500 s each on 32 vCPUs (AMD EPYC).", "run in our DFT code that needed a larger machine, 2 runs (236 to 237 atoms): 700 to 810 s each on 60 vCPUs (AMD EPYC, Intel Xeon).", "r²SCAN single point in our DFT code, 2 runs (236 to 237 atoms): 573 to 665 s each on 60 vCPUs (AMD EPYC, Intel Xeon).", "run in our DFT code that needed a larger machine, 3 runs (236 atoms): 348 to 497 s each on 16 vCPUs (AMD EPYC).", "HSE06 single point in our DFT code, 2 runs (2 to 236 atoms): 7 to 242 s each on 16 vCPUs (AMD EPYC).", "HSE06 single point in our DFT code, 13 runs (236 to 237 atoms): 107 to 390 s each on 32 vCPUs (AMD EPYC).", "run in our DFT code that needed a larger machine (236 atoms): 632 s on 32 vCPUs (AMD EPYC).", "HSE06 single point in our DFT code (236 atoms): 632 s on 60 vCPUs (Intel Xeon).", "r²SCAN band edges of a bulk crystal in our DFT code, 2 runs (2 atoms): 5 s each on 16 vCPUs (AMD EPYC).", "HSE06 band edges of a bulk crystal in our DFT code (2 atoms): 7 s on 16 vCPUs (AMD EPYC)."]}